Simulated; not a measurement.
{"formula": "TiTa2Al", "space_group": "P4/mmm", "property": "orbital make-up of the electronic states", "method": {"name": "r²SCAN, with Löwdin's projections of the states", "program": "our DFT code", "known_error": "In our tests on 61 crystals, our DFT code and VASP agreed within 0.05 eV on a centre and 1 point on a share nine times in ten, but another choice of orbitals often changes a share by 10 to 60% of itself, and typically moves a centre by 0.1 eV, or by 0.3 for an early metal's d and 0.7 for a metal's p."}, "notes": ["Our DFT code projects the states on free atoms' orbitals, made orthogonal by Löwdin's method, and our own script averages over energy, so counts and shares are approximate.", "A shell's centre is the mean energy of the middle 80% of its filled states, over all its element's atoms, and its marks are the means around their 10% and 90% points. Its count includes its share of the bonds, so a formally empty shell has one too.", "Energies are from the Fermi level, and states are counted down to −17 eV. A shell may have gaps between its marks, so its centre is a mean and needn't be a level. Weight in a distant band can pull a mark far out, and the centre too.", "Densities of states are of both spins, and are converged to about 5%, except beside narrow peaks and in dips. Those at the Fermi level are averaged over about 0.1 eV, so beside a steep edge they take in its tail.", "The rest of the states lies in shells that aren't named, such as most elements' outer s, or in no orbital, as between the atoms. Most metals' empty p shells aren't projected on, so their neighbours' counts and shares take in part of that weight.", "These states are calculated without spin–orbit coupling, which would split Ta 5d."], "structure": {"cell": {"a": 3.923, "c": 4.439}, "sites": [["Ti", "1a", 0, 0, 0], ["Ta", "2e", 0, 0.5, 0.5], ["Al", "1c", 0.5, 0.5, 0]], "relaxed_in": "r²SCAN", "starting_structure": "a calculated one from the Alexandria database"}, "values": {"filled_shells": {"Ti 3d": {"electrons_per_atom": 2.8, "centre_eV": -1.55, "lower_mark_eV": -3.8, "upper_mark_eV": -0.2}, "Ta 5d": {"electrons_per_atom": 4.1, "centre_eV": -1.97, "lower_mark_eV": -4.2, "upper_mark_eV": -0.5}, "Al 3p": {"electrons_per_atom": 2.5, "centre_eV": -2.79, "lower_mark_eV": -5.3, "upper_mark_eV": -0.9}}, "states_at_the_fermi_level_per_eV_per_atom": 1.01, "mean_states_per_eV_per_atom_in_ranges_from_the_fermi_level": {"−1.5 to 0 eV": 0.91, "−0.3 to 0 eV": 0.92, "0 to 0.3 eV": 0.89, "0 to 1.5 eV": 0.67}, "shares_at_the_fermi_level_percent": {"Ta 5d": 48, "Ti 3d": 38, "Al 3p": 7, "the rest": 8}, "states_at_the_fermi_level_per_eV_per_atom_of_its_element": {"Ti 3d": 1.52, "Ta 5d": 0.96, "Al 3p": 0.27}}, "ground_state": {"method": "r²SCAN", "program": "our DFT code", "energy_above_hull_meV_per_atom": 72, "magnetic_order": "none"}, "notes_on_the_results": {"notes": ["Within 1.5 eV of the Fermi level the density of states, per eV and atom and averaged over about 0.1 eV, is highest (1.11) at −0.65 eV. It stays above half of that from −2.83 to +0.78 eV, which reaches beyond those 1.5 eV. Within 1.5 eV of the Fermi level it is lowest (0.44) at +0.90 eV."]}, "run_times": {"this_property": ["Our DFT code, r²SCAN single point with density of states (4 atoms, 648 k-points, 4,335-point k-mesh for the density of states): 15 s on 4 vCPUs (AMD EPYC)."]}}